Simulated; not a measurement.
{"formula": "Zr3Cu4Si6", "space_group": "I4/mmm", "property": "Seebeck coefficient against doping and temperature", "of": {"carriers": "holes"}, "method": {"name": "Boltzmann equation at a constant relaxation time, on r²SCAN's bands with spin–orbit coupling", "program": "The DFT code and BoltzTraP2 26.3.1", "known_error": "In our tests on six undoped semimetals at 300 K, it had the wrong sign in four, and missed the measured coefficients by 9 to 177 μV/K. In later tests with the DFT code on ScAs and WSi₂, whose bands overlap by over 1 eV, it had the right signs, and missed their small coefficients by up to 7 μV/K. Our only test on a doped crystal whose bands overlap by over 0.1 eV in r²SCAN was Cu₃SbSe₄, which is really a semiconductor, and there it missed measured coefficients by up to 340 μV/K."}, "notes": ["Each mass is that of one parabolic band with as many holes and the same conductivity or Seebeck coefficient. Those are of the holes alone, and count the undoped crystal's own among them. The Seebeck mass is null where no such band was found.", "The values without an axis are for grains of all orientations side by side.", "While one sign of carrier conducts, the coefficient depends on how the relaxation time changes with energy, and not on its length. The second set of values has scattering in proportion to the density of states, which in doped crystals missed measurements by more, nearly always falling short, and sometimes had the wrong sign. Among undoped semimetals it had the measured sign in CoSi, NbP, NbAs, TaAs and ScAs, but on r²SCAN's bands not in Fe₂VAl.", "Doping only moves the Fermi level in the static crystal's bands, which is crude at 10²¹ per cm³. Phonon drag and polarons are left out, and whether the crystal can be so doped or so heated isn't calculated."], "caution": "Some of these results are doubtful; see the notes after them.", "structure": {"cell": {"a": 3.713, "c": 28.19}, "sites": [["Zr", "2a", 0, 0, 0], ["Zr", "4e", 0, 0, 0.3256], ["Cu", "8g", 0, 0.5, 0.0899], ["Si", "4d", 0, 0.5, 0.25], ["Si", "4e", 0, 0, 0.1446], ["Si", "4e", 0, 0, 0.4591]], "relaxed_in": "r²SCAN", "starting_structure": "a measured one from the Crystallography Open Database"}, "values": {"seebeck_coefficient_microvolt_per_K": null}, "ground_state": {"method": "r²SCAN", "program": "dft", "energy_above_hull_meV_per_atom": 0, "magnetic_order": "none"}, "notes_on_the_results": {"notes": ["The interpolation misses further points by about 14 meV, which is more than our check allows. So the figures are only a guide, and aren't counted as this crystal's values.", "The undoped crystal's own electrons and holes change the coefficient by 10 μV/K or more up to 10²¹ per cm³ at 300 K, up to 10²¹ at 600 K and up to 10²¹ at 900 K, and the second set's often at heavier doping and lower temperature too. Those values, of which some even have their sign reversed, hang on the overlap, and on giving electrons and holes the same relaxation time.", "The bands have an overlap of 2.82 eV, against an overlap of 2.80 eV without spin–orbit coupling. A narrow gap or an overlap can change much with the method, and these results with it.", "Within 0.3 eV of their top, the valence bands have maxima at the zone-boundary point k = (0, 0, 1) (one valley) and at the zone-boundary point k = (0, 0, 1) (one valley, 0.02 eV lower). Here k is in the reciprocal axes of the conventional cell. Valleys with a barrier of under 15 meV between them count as one.", "BoltzTraP2 interpolated the bands from 670 k-points that symmetry leaves distinct, and misses further points in and around the overlap by about 14 meV.", "If the real crystal has a gap, even HSE06 may leave it too narrow or closed, since the structure was relaxed without one, which can move the bonds that set it.", "The undoped values hang on the overlap, and the coefficient above all on the assumption that electrons and holes have the same relaxation time.", "The highest power factor is sought among the dopings of 10¹⁷ to 10²¹ per cm³ that give the coefficient the carriers' own sign, and leave the Fermi level within 0.5 eV of the overlap. At 900 K it is still rising at one of those limits. At 300 and 600 K there is no such doping. At 900 K its coefficient is under 100 μV/K in size, so the carriers' own conduction of heat would leave a poor thermoelectric."]}, "run_times": {"this_property": ["r²SCAN+SOC single point with band energies, 4 runs (13 atoms, 256 k-points): from 24 s (bands at 30 k-points) to 63 s (bands at 262 k-points) on 16 vCPUs (AMD EPYC), summing to 3.1 min.", "BoltzTraP2, band interpolation and Boltzmann transport (13 atoms, 22 bands, 670 irreducible k-points): 17 s on 4 vCPUs (Intel Xeon).", "BoltzTraP2, band interpolation and search for valleys (13 atoms, 22 bands, 670 irreducible k-points): 11 s on 4 vCPUs (Intel Xeon).", "Together these used 52 vCPU-minutes."]}}